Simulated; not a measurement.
{"formula": "Ta3Mn4Al", "space_group": "P4/mmm", "property": "magnetocrystalline anisotropy and orbital moments", "method": {"name": "r²SCAN with spin–orbit coupling, in the projected form, by second variation, summed by tetrahedra", "program": "dft", "known_error": "On 20 ferromagnetic metals in our tests, given their measured structures and orders, it had the measured easy direction for 16 and the anisotropy constant within a factor of two for 10, but another order can reverse its sign. r²SCAN has no unique form for spins that can tilt. On 60 random magnets with small cells, in the DFT code but with smearing, older PAW data and coarser k-meshes, the spin–orbit part in its multicollinear form, which we trust less, differed from the projected form's by a median of 21%, and had the other sign for 6. In the projected form, second variation came within 10% of self-consistent runs for 56 of the 58 of those that had both."}, "notes": ["With so heavy an element, second variation can be a third off a self-consistent result.", "The anisotropy is for 0 K, and includes the dipolar energy. We haven't tested the orbital moments against measurements.", "An element's sites are numbered as they come in the structure.", "The remaining notes are on the crystal's structure and ground state.", "r²SCAN can give a metal moments that are too large, or that the real one lacks, and can choose the wrong order.", "r²SCAN's large moments on Mn made several metals' volumes over 5% too large in our tests."], "structure": {"cell": {"a": 3.059, "c": 12.466}, "sites": [["Ta", "1a", 0, 0, 0], ["Ta", "2g", 0, 0, 0.2432], ["Mn", "2h", 0.5, 0.5, 0.1227], ["Mn", "2h", 0.5, 0.5, 0.3764], ["Al", "1b", 0, 0, 0.5]], "relaxed_in": "r²SCAN", "starting_structure": "a calculated one from the Alexandria database"}, "values": {"anisotropy_constant_MJ_per_m3": -4.7, "anisotropy_energy_meV_per_magnetic_atom": -1.7, "easy_plane_at_right_angles_to": "c", "direction_is_clear_of_the_k_point_error": true, "field_that_turns_it_out_of_the_plane_T": 21, "spin_magnetisation_T": 0.57, "orbital_moments_μB": {"spins along c": {"Ta2": -0.019, "Mn1": 0.002, "Mn2": 0.007, "Al": -0.004}, "spins along a": {"Ta2": -0.017, "Mn1": 0.007, "Mn2": 0.004, "Al": -0.005}}}, "ground_state": {"method": "r²SCAN", "program": "dft", "energy_above_hull_meV_per_atom": 68, "magnetic_order": "ferromagnetic"}, "notes_on_the_results": {"notes": ["Spin–orbit coupling is added to the collinear state by second variation. In r²SCAN the spin moments within atomic spheres are Ta2 −0.28, Mn1 0.03, Mn2 3.30, Al −0.11 μB.", "The spins lie in the plane at right angles to c. Along c they cost 1.71 meV per magnetic atom more, so K = −4.70 MJ/m³, to within about 0.29 from the k-points and how they are summed.", "In meV per magnetic atom, the energy along a less that along c is made of −1.43 from spin–orbit coupling in second variation with smearing, −0.21 from removing the smearing and −0.07 from the dipolar fields between the atoms (without a sample's shape). Half the change in each element's spin–orbit energy is Ta −1.31, Mn +0.07, Al +0.00. That splits what two elements cause together equally between them, and would add up to the first part if second order were exact.", "Orbital moments are means over a site's atoms, projected on orthogonalised (Löwdin) atomic orbitals, in second variation, and positive where parallel to the atom's spin.", "As a magnet it has no easy axis, and so no magnetic hardness.", "The dipolar part is summed over the spin density of the run without spin–orbit coupling. It leaves out each atom's field on itself, taking an atom to be all the points that lie nearest to it.", "In its projected form, r²SCAN sees the spin density only along the direction that is being tested, so a tilt of the spins away from that direction has no exchange field.", "The finest k-mesh has 11,664 points. The directions' energies are summed on it by tetrahedra, which have no smearing but converge more slowly with the k-mesh. The density, the spin and orbital moments and the elements' shares have a Gaussian smearing of 0.1 eV. The PAW data and the cutoff, of 528 eV, are the defaults of the DFT code."]}, "run_times": {"this_property": ["r²SCAN single point (8 atoms, 432 k-points, spin-polarised): 19 s on 4 vCPUs (Intel Xeon).", "NumPy and SciPy, dipolar sum over the spin density: 4 s on 4 vCPUs (Intel Xeon).", "r²SCAN single point with force-theorem magnetic anisotropy, continued from the converged state, 2 runs (8 atoms, 432 k-points, spin-polarised): 3.8 min (3,456-point k-mesh for the non-self-consistent bands) and 10 min (11,664-point k-mesh for the non-self-consistent bands) on 4 vCPUs (Intel Xeon).", "Together these used 58 vCPU-minutes."]}}